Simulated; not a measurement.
{"formula": "C11H14N2O5", "space_group": "P2_1", "property": "relaxed structure and formation energy", "method": {"name": "r²SCAN+rVV10", "program": "dft", "known_error": "On molecular and organic crystals with hydrogen in our tests, none with a Hubbard U, it put 14 formation energies 0.1 eV per atom below their measured enthalpies, and made volumes 5% too small, on average. Its competing phases and elements may have used any of our builds. Put on one zero, their energies agreed within 0.13 meV per atom in nine of ten, but about one magnetic run in fifty ended in another state."}, "notes": ["The hull is built from a list of measured and predicted phases of these elements, in the same method. Most of those were relaxed by a learned potential and then loosely by DFT, which in a few left the potential's cell as it was.", "The formation energy leaves out zero-point energy, which matters with so much hydrogen, and in our tests those of compounds rich in N–H bonds lay 0.06 to 0.19 eV per atom below their measured enthalpies.", "The cohesive energy is relative to free atoms, and not to free molecules.", "An organic compound can lie far above the hull and still keep, since its bonds change only over high barriers.", "The groups are judged by their atoms' distances, and leave out bonds to metals.", "A label such as C1 counts that element's sites, in the structure's order.", "The formation energy is relative to graphite, H₂ molecules, O₂ molecules and N₂ molecules.", "Our list of phases has no other structure of this formula, so none was compared.", "In a crystal of molecules, the gap in r²SCAN+rVV10 was typically 35 to 45% narrower than by G₀W₀ in our tests."], "values": {"formation_energy_eV_per_atom": -0.383, "energy_above_hull_meV_per_atom": 192, "cohesive_energy_eV_per_atom": 4.8, "band_gap_eV": 3.86, "gap_is_direct": false, "least_direct_gap_eV": 3.92, "density_g_per_cm3": 1.5, "volume_Å3_per_atom": 8.82, "magnetic_order": "none", "covalent_groups_of_non_metals_per_formula_unit": {"C11H14N2O5": 1}, "dimensions_of_bonding": 0, "is_polar": true, "nearest_neighbours_Å": {"H–O": 0.98, "H–N": 1.03, "C–H": 1.08, "C–O": 1.23, "C–C": 1.35, "C–N": 1.36}, "neighbours": {"C1 and C8": "3 H at 1.09 Å and 1 C at 1.51 to 1.52 Å", "C2 and C5": "1 H at 1.09 Å, 1 O at 1.42 Å and 2 C at 1.51 to 1.53 Å", "C3": "2 O at 1.42 and 1.45 Å and 2 C at 1.51 and 1.52 Å", "C4": "2 H at 1.09 and 1.10 Å (109° apart), 1 O at 1.42 Å and 1 C at 1.52 Å (O–C–C 111°)", "C6": "1 O at 1.23 Å, 1 N at 1.40 Å and 1 C at 1.43 Å", "C7": "1 H at 1.09 Å, 1 N at 1.47 Å and 2 C at 1.52 Å", "C9": "1 O at 1.23 Å and 2 N at 1.36 and 1.37 Å", "C10": "1 H at 1.08 Å and 2 C at 1.35 and 1.43 Å (C–C–C 119°)", "C11": "2 C at 1.35 and 1.51 Å and 1 N at 1.37 Å", "H1, H2, H3, H4, H5, H7, H9, H10, H11, H12, H13 and H14": "1 C at 1.08 to 1.10 Å", "H6": "1 N at 1.03 Å, facing 1 O at 1.79 Å (N–H···O 170°)", "H8": "1 O at 0.98 Å, facing 1 O at 1.70 Å (O–H···O 162°)", "O1 and O5": "1 C at 1.23 Å", "O2": "1 H at 0.98 Å and 1 C at 1.42 Å", "O3 and O4": "2 C at 1.42 to 1.45 Å (106 to 107° apart)", "N1": "1 H at 1.03 Å and 2 C at 1.36 and 1.40 Å (C–N–C 127°)", "N2": "3 C (2 at 1.37 and 1 at 1.47 Å)"}, "lowest_mixture_of_other_formulas": [{"formula": "C", "share_of_atoms": 0.328}, {"formula": "(NH4)2CO3·H2O", "space_group": "Pnma", "share_of_atoms": 0.266, "formation_energy_eV_per_atom": -0.855, "structure_is_from": "OQMD"}, {"formula": "NH3·H2O", "space_group": "Pbca", "share_of_atoms": 0.219, "formation_energy_eV_per_atom": -0.675}, {"formula": "H2O", "space_group": "R-3", "share_of_atoms": 0.188, "formation_energy_eV_per_atom": -1.067, "structure_is_from": "the Materials Project"}], "energy_above_that_mixture_meV_per_atom": 192}, "structure": {"cell": {"a": 7.117, "b": 5.249, "c": 15.113, "beta": 90.55}, "sites": [["C", "2a", -0.0046, 0, 0.0929], ["C", "2a", 0.1906, 0.9374, 0.2656], ["C", "2a", 0.2024, 0.9671, 0.1161], ["C", "2a", 0.2138, 0.93, 0.4326], ["C", "2a", 0.2473, 0.6765, 0.2293], ["C", "2a", 0.2472, 0.9702, 0.7094], ["C", "2a", 0.313, 0.989, 0.3466], ["C", "2a", 0.3338, 0.0596, 0.0452], ["C", "2a", 0.361, 0.3349, 0.6212], ["C", "2a", 0.4224, 0.9729, 0.7572], ["C", "2a", 0.4444, 0.6437, 0.2655], ["H", "2a", 0.0384, 0.7027, 0.9081], ["H", "2a", 0.0361, 0.417, 0.9715], ["H", "2a", 0.0416, 0.9593, 0.2794], ["H", "2a", 0.0927, 0.4086, 0.8576], ["H", "2a", 0.1022, 0.0718, 0.4406], ["H", "2a", 0.1023, 0.1631, 0.6105], ["H", "2a", 0.1573, 0.5194, 0.2499], ["H", "2a", 0.1918, 0.5832, 0.4783], ["H", "2a", 0.3124, 0.9458, 0.488], ["H", "2a", 0.3042, 0.9642, -0.0175], ["H", "2a", 0.316, 0.2645, 0.0366], ["H", "2a", 0.3611, 0.1865, 0.348], ["H", "2a", 0.4488, 0.832, 0.8078], ["H", "2a", 0.4787, 0.0198, 0.065], ["O", "2a", 0.1182, 0.8187, 0.7202], ["O", "2a", 0.1345, 0.681, 0.4299], ["O", "2a", 0.2406, 0.7019, 0.1357], ["O", "2a", 0.2471, 0.0993, 0.1954], ["O", "2a", 0.339, 0.4941, 0.5621], ["N", "2a", 0.2286, 0.1601, 0.6445], ["N", "2a", 0.4743, 0.8197, 0.3311]], "relaxed_in": "r²SCAN+rVV10", "before_relaxation": {"source": "a measured one from the Crystallography Open Database", "space_group": "P2_1", "cell": {"a": 7.181, "b": 5.4, "c": 15.699, "beta": 91.7}, "sites": [["C", "2a", 0.0015, 0, 0.0993], ["C", "2a", 0.1909, 0.9377, 0.2701], ["C", "2a", 0.205, 0.9634, 0.126], ["C", "2a", 0.2174, 0.9341, 0.4318], ["C", "2a", 0.2441, 0.6833, 0.236], ["C", "2a", 0.2536, 0.9781, 0.7034], ["C", "2a", 0.3137, 0.9863, 0.3495], ["C", "2a", 0.3387, 0.0496, 0.06], ["C", "2a", 0.3618, 0.3324, 0.6184], ["C", "2a", 0.4299, 0.9823, 0.7494], ["C", "2a", 0.441, 0.6475, 0.2723], ["H", "2a", 0.0225, 0.6732, 0.9097], ["H", "2a", 0.0251, 0.411, 0.9526], ["H", "2a", 0.0577, 0.9511, 0.2812], ["H", "2a", 0.0765, 0.4391, 0.8568], ["H", "2a", 0.1203, 0.0561, 0.4398], ["H", "2a", 0.1264, 0.1684, 0.614], ["H", "2a", 0.1596, 0.5536, 0.2552], ["H", "2a", 0.193, 0.6159, 0.4727], ["H", "2a", 0.3066, 0.9475, 0.4792], ["H", "2a", 0.3128, 0.9643, 0.0073], ["H", "2a", 0.3244, 0.2246, 0.0513], ["H", "2a", 0.3568, 0.1586, 0.3493], ["H", "2a", 0.4538, 0.8714, 0.7937], ["H", "2a", 0.4641, 0.0146, 0.0793], ["O", "2a", 0.1265, 0.8311, 0.7143], ["O", "2a", 0.1378, 0.6926, 0.4306], ["O", "2a", 0.2374, 0.7081, 0.1458], ["O", "2a", 0.2464, 0.0943, 0.2027], ["O", "2a", 0.3363, 0.4871, 0.5619], ["N", "2a", 0.2323, 0.1622, 0.6409], ["N", "2a", 0.4723, 0.8195, 0.3357]]}}, "measured": ["Measured at an unlisted temperature: a = 7.181 Å, b = 5.400 Å, c = 15.699 Å and β = 91.70° (Journal of Organic Chemistry, 2009; COD 4024948). The relaxed volume is 7.2% smaller. In the measured cell, the relaxed fractional coordinates put every atom but H within 0.25 Å of its measured place, and every H within 0.40 Å. A measured place of H is often rough, above all where it was found with X-rays, which hardly see H and put it too near the atom that it is bonded to."], "notes_on_the_results": {"notes": ["DFT reaches this structure both by itself and after a learned potential has taken the relaxation's first steps. No distortion of lower symmetry was looked for, except any that an order of spins or orbitals brings, so the crystal may be unstable against one.", "Its volume ends 7% smaller than in the measured structure from which it began. The calculation leaves out thermal and zero-point expansion.", "The strongest bonds, judged by their lengths, form separate C₁₁H₁₄O₅N₂ groups, and the shortest contact between those is H–O at 1.70 Å. Between atoms other than H it is O–O at 2.65 Å.", "No moments survive from a start with parallel spins.", "The band gap is indirect, from the zone-boundary point k = (0, 0, 0.5) to the zone-boundary point k = (0, 0.5, 0.5). The least direct gap lies at the zone-boundary point k = (0, 0.5, 0.5). Here k is in the reciprocal axes of the conventional cell."]}, "run_times": {"relaxation_and_ground_state": ["The learned potential PET-MAD, first guess at the structure, which DFT may not use (64 atoms): 45 s on 4 vCPUs (AMD EPYC).", "r²SCAN+rVV10 single point, 2 runs (64 atoms, 18 k-points, spin-polarised): 25 to 50 s each on 16 vCPUs (Intel Xeon).", "r²SCAN+rVV10 relaxation, 4 runs (64 atoms): from 24 s (72 k-points, 2 steps) to 58 s (18 k-points, 15 steps) on 16 vCPUs (Intel Xeon), summing to 2.4 min.", "r²SCAN+rVV10 single point with band energies, 3 runs (64 atoms, 24 k-points): from 27 s (bands at 18 k-points) to 62 s (bands at 44 k-points) on 16 vCPUs (Intel Xeon), summing to 2.2 min.", "Together these used 96 vCPU-minutes."]}}